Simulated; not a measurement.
{"formula": "La6Ru2Rh", "space_group": "C2/m", "property": "Mössbauer parameters", "of": {"nucleus": "99Ru"}, "method": {"name": "r²SCAN", "program": "dft", "known_error": "These runs use the DFT code's usual PAW data, as the ground state did."}, "notes": ["The parameters are for atoms at rest. Velocities are for the γ ray of 89.4 keV. The coupling is eQVzz, for the excited level's tabulated quadrupole moment Q of +231 mb (Stone, IAEA, INDC(NDS)-0833, 2021).", "The hyperfine field rests on the calculated magnetic order, leaves out its orbital and dipolar parts, which can be as large, and isn't given as a value. In our tests on two oxides, with parallel spins, it was 0.9 and 2.9 times the measured one.", "The isomer shift is against Ru metal, from the density at the nucleus by a straight line that is fitted to the measured shifts of 11 sites. Four of those are complex ions, which we calculated in salts of our own choice. We haven't compared this nucleus's calculated couplings with measured ones.", "The gradients are those of the magnetic state, whose order, uneven filling of the orbitals or slight distortion can give a site a gradient or an asymmetry that the structure's symmetry forbids."], "caution": "The crystal's structure or ground state is in some doubt; see the notes after the results.", "structure": {"cell": {"a": 12.2, "b": 4.266, "c": 11.468, "beta": 109.49}, "sites": [["La", "4i", 0.006, 0, 0.2535], ["La", "4i", 0.3297, 0, 0.4166], ["La", "4i", 0.334, 0, 0.9111], ["Ru", "4i", 0.3312, 0, 0.6716], ["Rh", "2a", 0, 0, 0]], "relaxed_in": "r²SCAN", "starting_structure": "a calculated one from the Alexandria database"}, "values": {"sites": {"Ru": {"isomer_shift_mm_per_s": 0.33, "quadrupole_coupling_mm_per_s": -0.43, "Vzz_1e21_V_per_m2": -5.55, "asymmetry": 0.1, "Vzz_axis": "at 66° to its shortest bond (to La)", "contact_hyperfine_field_T": null}}}, "ground_state": {"method": "r²SCAN", "program": "dft", "energy_above_hull_meV_per_atom": 32, "magnetic_order": "ferromagnetic", "kind_of_order_is_decided_in_this_method": false}, "notes_on_the_results": {"notes": ["At Ru the calculation gives a contact hyperfine field of −0.8 T, counted as positive along the crystal's net spin moment.", "The remaining notes are on the crystal's structure and ground state.", "The magnetic order is undecided, since the lowest states are too close to rank with confidence. DFT often gives a metal weak moments that the real one lacks, so this one's may not be real."]}, "run_times": {"this_property": ["r²SCAN single point with electric field gradients (9 atoms, 1,440 k-points, spin-polarised): 5.6 min on 16 vCPUs (Intel Xeon).", "r²SCAN single point with electric field gradients on a coarser k-mesh as a check (9 atoms, 675 k-points, spin-polarised): 7.0 min on 16 vCPUs (Intel Xeon).", "Together these used 3.4 vCPU-hours."]}}